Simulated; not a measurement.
{"property": "binding of a point defect to a dislocation", "host": "ZnTe", "host_structure": "zinc-blende", "dislocation": "perfect screw dislocation", "burgers_vector": "1/2⟨110⟩, 4.32 Å long", "line": "⟨110⟩", "form": "another bonding, which relaxed from the start 'glide set, reconstructed with a double period'", "defect": "S in place of Te", "series": ["Substitutes for Te, and its vacancy, at the perfect screw dislocation (glide set) in ZnTe, by defect", "S in place of Te at the dislocations of ZnTe, by dislocation"], "definition": "The defect's energy in the perfect crystal less that at its best place found at the core, each over the same cell without it, so that a positive value means attraction. The defect is defined by the atoms added and removed, and may take any shape. The main value has the Fermi level at the middle of each method's own gap, and on each side the charge that HSE06 makes stable there, among those found. The cores' own bands keep their filling.", "cell": "A periodic cell of 576 atoms, 17.3 Å long along the line, has two straight dislocations of opposite sign. Each lies 21 Å from the nearest other, and the cell was strained to cancel its mean stress, except along the line. They were begun undissociated, and the cell is too small for widely split partials. One dislocation takes the defect.", "method": "Plane-wave PAW DFT in our DFT code, at 0 K, with no vibrations or spin–orbit coupling. Every run has a cutoff of 330 eV (the middle of its fade, and below the program's default for many elements), with our DFT code's larger frozen core for Te, and Gaussian smearing of 0.01 eV. r²SCAN relaxed the structures, at its own lattice. The values in HSE06 and a dielectric-dependent r²SCAN hybrid (12.7% exact exchange, which is 1/ε∞ in r²SCAN) are single points on those. Each supercell's energy follows our DFT code's search for lower electronic states, magnetic ones included. The reference is a perfect supercell of 576 atoms with the same length along the line. Forces are under 0.02 eV/Å, at the k-point (¼, ¼, ¼). Charged cells have Kumagai and Oba's correction, with r²SCAN's static permittivity (a mean of 10.5), and the two cells are aligned by the potential at the atoms farthest from the cores. A charge counts only where our own test finds its carriers bound to the defect, and not spread through the cell or along a core. A carrier that only a hybrid's own relaxation would trap is missed.", "search": "At the core the learned potential PET-MAD made 56 relaxations, from unlike sites and from random leaps. At each charge of the main search another learned potential relaxed 36 starts. DFT relaxed 19 structures: the lowest of those and some sites picked for their strain or bonding, and at other charges its own lowest and some with a bond opened. The perfect crystal was searched likewise, with 3 in DFT.", "known_errors": "This kind of calculation missed its small check against measurements. In Si, r²SCAN binds neutral O 44% and neutral B 90% more strongly than measured, and neutral Au 53% more weakly, though measurements average over sites. A weaker check of sites, mostly against images of nitride alloys, passed with 9 of 10: in eight cases in GaN, AlN and diamond (four from one experiment) r²SCAN puts the solute on the observed side of the core, as its size alone would, and in GaN it picks the dislocation that gathers more Al, but not the one that gathers more Mg. Binding energies in other hosts, and the charge levels, are unchecked. In 15 repeats, a cell with 1.8 times the atoms changed r²SCAN's binding by 0.025 eV (3%) on average, and by up to 0.08 eV (20%) for a charged dopant in GaAs. In 5, a longer line changed it by 0.016 eV (1%) on average. In 29 random cases, two searches from different seeds, one twice as wide and neither with exchanges of atoms, gave main values within 0.05 eV in 25. For a vacancy and an interstitial in SiC they differed by 0.6 and 0.7 eV (19 and 66%). In 6 cases the energy at some charge differed by over 0.1 eV, so the other charges and the levels are less sure. On 67 bindings in 14 semiconductors, r²SCAN in VASP differed by 0.024 eV (2%) on average, and at most by 0.18 eV (43%), for Cu in InP. That leaves out five in which VASP ended in another spin state, and those in which it gave no value. In 58 tests of r²SCAN, PBEsol and RPBE on small cells, these settings gave forces within 0.5% of those at 600 eV with the default cores.", "charge": {"at_the_core": 0, "in_the_perfect_crystal": 0}, "binding_energy_eV": {"r²SCAN": 0.28, "HSE06": 0.25, "dielectric-dependent r²SCAN hybrid": 0.29}, "agreement": "All find attraction. They span 0.04 eV, or 15% of their mean size.", "by_charge": {"+2": {"r²SCAN at the core": "4 Zn at 2.35–2.45 Å, 0.0 μB, but not stable while the clean core is neutral, so the core itself may hold these carriers", "r²SCAN in the perfect crystal": "leaves holes in a band"}, "+1": {"r²SCAN at the core": "3 Zn at 2.28–2.30 Å, 1.0 μB, but not stable while the clean core is neutral, so the core itself may hold these carriers", "r²SCAN in the perfect crystal": "not calculated"}, "0": {"r²SCAN at the core": "3 Zn at 2.22–2.33 Å, 0.0 μB", "r²SCAN in the perfect crystal": "4 Zn at 2.41 Å, 0.0 μB", "binding_eV": {"r²SCAN": 0.28, "HSE06": 0.25}}, "−1": {"r²SCAN at the core": "4 Zn at 2.36–2.50 Å, 1.0 μB, but not stable while the clean core is neutral, so the core itself may hold these carriers", "r²SCAN in the perfect crystal": "not calculated"}, "−2": {"r²SCAN at the core": "4 Zn at 2.32–2.65 Å, 0.0 μB, but not stable while the clean core is neutral, so the core itself may hold these carriers", "r²SCAN in the perfect crystal": "leaves electrons in a band"}}, "charge_levels": {"about": "Transitions between the charges that count, in eV above the perfect crystal's valence edge, so with no shallow, hydrogen-like ones. HSE06 has only the charges that r²SCAN makes stable in or near its gap, at the core or in the crystal. The core's are given only within the window in which the clean core stays neutral, as judged by the clean array's bands and by opening or forming a bond to trap two carriers, with like trials of one. Here it's narrowed by a deeper trap, which separate runs found by relaxing a guest's charged form without the guest.", "r²SCAN": {"crystal's_gap": 1.8, "in_the_perfect_crystal": "none found", "window": [0.12, 1.45], "at_the_core": "none found", "binding_eV_with_the_Fermi_level_at_the_window's_ends": [0.28, 0.28]}, "HSE06": {"crystal's_gap": 2.24, "in_the_perfect_crystal": "none found", "window": [0.3, 1.84], "at_the_core": "none found", "binding_eV_with_the_Fermi_level_at_the_window's_ends": [0.25, 0.25]}}, "by_place": {"about": "r²SCAN's binding at each unlike place that it relaxed, with the charge 0 there and in the perfect crystal.", "columns": ["x from the core's middle (Å)", "y", "the clean site's volume (% over the crystal's)", "nearest atoms", "binding (eV)"], "rows": [[0.8, -0.8, 9.9, "3 Zn at 2.22–2.33 Å", 0.28], [4.4, -1.0, -2.1, "3 Zn at 2.29–2.30 Å", 0.22], [4.3, -0.8, -2.1, "4 Zn at 2.36–2.59 Å", 0.06], [-1.1, 3.0, 0.7, "4 Zn at 2.33–2.50 Å", 0.03], [-11.1, 9.9, 0.2, "4 Zn at 2.41–2.42 Å", -0.01, "between the dislocations"]]}, "structures_in_r²SCAN": {"about": "Of the main states. Atoms are given in Å from the guest, with z along the line, and at the core y normal to {111}. The crystal's nearest neighbours are 2.65 Å apart. A Löwdin charge depends on its basis, and suits only a comparison of the two places.", "clean_core": {"period_ang": 4.32, "in_8.65_ang_of_line": {"rings_of_3_4_5_or_7_atoms": {}, "atoms_without_their_four_usual_neighbours": {"Te bonded to 3 Zn": 2, "Zn bonded to 3 Te": 2}}, "shortest_and_longest_bonds_ang": {"Zn–Te": [2.5, 2.8]}, "least_and_greatest_bond_angle_deg": [86, 134]}, "at_the_core": {"ang_from_the_core's_middle": 1.2, "clean_site's_Voronoi_volume_percent_over_the_crystal's": 9.9, "clean_site's_neighbours": {"Zn": 3}, "electron's_potential_energy_at_the_clean_site_over_the_far_atoms'_eV": 0.48, "nearest_atoms": "3 Zn at 2.22–2.33 Å", "ang_off_its_site": 0.33, "host_atoms_that_moved_over_0.3_bonds": 0, "Lowdin_charge_e": -1.08, "moment_added_to_the_cell_muB": 0.0, "atoms": ["S 0.00 0.00 0.00", "Zn -1.79 1.13 0.66", "Zn -0.18 -2.31 0.01", "Zn 1.97 0.82 0.94", "Te 3.42 0.05 -1.29", "Te -0.08 0.11 4.05", "Zn 2.10 0.93 -3.37", "Te 1.01 -3.39 -2.11", "Te -1.80 3.72 0.25", "Te 1.03 -3.41 2.18", "Te -2.70 -3.26 -0.49", "Te -4.17 0.20 1.15", "Te 1.95 3.49 1.71", "Zn -2.09 1.33 -3.68", "Te -0.09 0.10 -4.53", "Te 3.47 0.05 2.99", "Zn 0.73 4.52 -0.34", "Zn 3.51 -2.56 -1.73"]}, "in_the_perfect_crystal": {"nearest_atoms": "4 Zn at 2.41 Å", "ang_off_its_site": 0.0, "host_atoms_that_moved_over_0.3_bonds": 0, "Lowdin_charge_e": -1.06, "moment_added_to_the_cell_muB": 0.0, "relaxation_volume_from_the_cell's_pressure_ang3": -20.6, "atoms": ["S 0.00 0.00 0.00", "Zn 0.00 -2.41 0.00", "Zn 2.27 0.80 0.00", "Zn -1.13 0.80 1.97", "Zn -1.13 0.80 -1.97", "Te -1.23 3.47 2.13", "Te -1.23 3.47 -2.13", "Te 1.22 -3.47 2.13", "Te -3.68 0.00 2.13", "Te 3.68 0.00 2.13", "Te -3.68 0.00 -2.13", "Te 3.68 0.00 -2.13", "Te 1.22 -3.47 -2.13", "Te 2.46 3.47 0.00", "Te -2.45 -3.47 0.00", "Te 0.00 0.00 4.26", "Te 0.00 0.00 -4.26"]}}, "run_times": ["r²SCAN relaxation of the host alone in the dipole's cell, with a search for lower electronic states, in our DFT code (576 atoms): 56 s on one H100.", "a search of a defect's sites and shapes, with the learned potential PET-MAD, 2 runs (576 atoms): 185 to 247 s each on 16 vCPUs (AMD EPYC).", "r²SCAN relaxation of the defect in the dipole's cell, with a search for lower electronic states, in our DFT code, 19 runs (576 atoms): 58 to 217 s each on one H100.", "relaxations with a learned potential, and not DFT, 8 runs (576 atoms): 2 to 11 s each on one shared H100.", "r²SCAN relaxation of the host after the guest has left, in the dipole's cell, with a search for lower electronic states, in our DFT code, 5 runs (576 atoms): 56 to 74 s each on one H100.", "HSE06 single point of the defect in the dipole's cell, with a search for lower electronic states, in our DFT code, 3 runs (576 atoms): 129 to 137 s each on one H100.", "HSE06 single point of the host alone in the dipole's cell, with a search for lower electronic states, in our DFT code (576 atoms): 124 s on one H100.", "r²SCAN relaxation of carriers that the clean core traps, in the dipole's cell, with a search for lower electronic states, in our DFT code, 8 runs (576 atoms): 65 to 171 s each on one H100.", "HSE06 single point of carriers that the clean core traps, in the dipole's cell, with a search for lower electronic states, in our DFT code (576 atoms): 128 s on one H100.", "dielectric-dependent r²SCAN hybrid single point of the defect in the dipole's cell, with a search for lower electronic states, in our DFT code (576 atoms): 182 s on one H100.", "dielectric-dependent r²SCAN hybrid single point of the host alone in the dipole's cell, with a search for lower electronic states, in our DFT code (576 atoms): 191 s on one H100.", "r²SCAN relaxation of the host alone in the perfect supercell, with a search for lower electronic states, in our DFT code (576 atoms): 49 s on one H100.", "r²SCAN relaxation of the defect in the perfect supercell, with a search for lower electronic states, in our DFT code, 3 runs (576 atoms): 55 to 75 s each on one H100.", "HSE06 single point of the defect in the perfect supercell, with a search for lower electronic states, in our DFT code (576 atoms): 139 s on one H100.", "HSE06 single point of the host alone in the perfect supercell, with a search for lower electronic states, in our DFT code (576 atoms): 127 s on one H100.", "dielectric-dependent r²SCAN hybrid single point of the defect in the perfect supercell, with a search for lower electronic states, in our DFT code (576 atoms): 178 s on one H100.", "dielectric-dependent r²SCAN hybrid single point of the host alone in the perfect supercell, with a search for lower electronic states, in our DFT code (576 atoms): 191 s on one H100."]}